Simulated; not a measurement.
{"formula": "PbVO3", "space_group": "Pm-3m", "property": "magnetic ground state among collinear orders", "method": {"name": "r²SCAN+U (U = 1 eV on V)", "program": "dft", "known_error": "On oxides and halides with a U in our tests, it told rightly whether a magnet has a net moment or is an antiferromagnet in 158 of 184, missed measured ordered moments by 0.3 μB on average, and gave an order to 10 of 11 that really have none. Its competing phases and elements may have used any of our builds. Put on one zero, their energies agreed within 0.13 meV per atom in nine of ten, but about one magnetic run in fifty ended in another state."}, "notes": ["The moments are spins alone, and a site's is that within a sphere whose radius is about 0.4 of its atom's shortest bond.", "The values with spin–orbit coupling rest on a further run, with no atom moved and the spins started along c. All the others leave it out.", "The polarisation is averaged over about 0.1 eV.", "A real form can lie above another if it is made at high pressure or temperature. DFT can also misrank two forms, as r²SCAN puts rutile above anatase, and hcp Co above bcc.", "A U can give moments to a compound with one d electron that really has none, as it does the metal SrVO₃, and VO₂, whose ions really pair."], "caution": "Some of these results are doubtful; see the notes after them.", "structure": {"cell": {"a": 3.877}, "sites": [["Pb", "1a", 0, 0, 0], ["V", "1b", 0.5, 0.5, 0.5], ["O", "3c", 0, 0.5, 0.5]], "relaxed_in": "r²SCAN+U (U = 1 eV on V)", "starting_structure": "a calculated one from the Materials Project"}, "values": {"magnetic_order": "ferromagnetic", "kind_of_order_is_decided_in_this_method": true, "net_moment_μB_per_formula_unit": 1.0, "magnetisation_T": 0.2, "site_moments_μB": {"V": 0.93, "O": -0.06}, "spin_polarisation_at_fermi_level_percent": 100, "whole_band_gap_of_the_insulating_spin_eV": 2.15, "with_spin_orbit": {"sizes_of_spin_moments_μB": {"V": 0.93}, "net_spin_moment_μB_per_formula_unit": 1.0}, "without_it_on_the_same_k_points": {"sizes_of_spin_moments_μB": {"V": 0.92}, "net_spin_moment_μB_per_formula_unit": 1.0}, "list_of_orders": [{"order": "parallel spins", "energy_meV_per_magnetic_atom": 0}, {"order": "spins opposed in 1/6 of the V–V pairs at 3.88 Å", "energy_meV_per_magnetic_atom": 34}, {"order": "spins opposed in 1/3 of the V–V pairs at 3.88 Å", "energy_meV_per_magnetic_atom": 54}, {"order": "spins opposed in 2/3 of the V–V pairs at 3.88 Å", "energy_meV_per_magnetic_atom": 75}, {"order": "spins opposed in all of the V–V pairs at 3.88 Å (0.7 μB on V)", "energy_meV_per_magnetic_atom": 174}]}, "ground_state": {"method": "r²SCAN+U", "program": "dft", "energy_above_hull_meV_per_atom": 90}, "notes_on_the_results": {"notes": ["By their coarse meshes of k-points, the list's energies can be several meV off.", "Another structure of this formula, a measured one (COD 4000425) in space group P4mm, lies 75 meV per atom below the crystal.", "The pairs that O bridges at over 140° are V–O–V at 3.88 Å (180°).", "This is the lowest state found from six collinear starts. The list's distances and energies, per V, are from rougher runs with fewer k-points, on the structure relaxed from parallel spins. With the two compared states relaxed and with the full k-points, the best other state (spins opposed in 1/3 of the pairs at 3.88 Å) lies 20 meV per V higher. The list leaves out the state without moments, which lies at +227.", "The best other state, which lay at +54 meV per V in the rougher runs, has relaxed into a structure that differs from the ground state's by a strain of up to 2.7%. A start with parallel spins that is relaxed from there reaches no clearly lower form.", "The V ions lie on a symmetry axis and, by a rough count from the net moment, may have their d level partly filled, and no run started from a Jahn–Teller distortion that alternates from ion to ion. So r²SCAN+U could have missed a gap that needs such a distortion, or an order of the orbitals or charges.", "The electrons with a U may settle in several states, and this is the lowest that a search found in this cell.", "It is a half-metal, with its gap in the minority spin.", "The crystal comes out as a metal with its U, which suits insulators: a U favours moments, and an order of charges or orbitals that would open a gap can be missed."]}}